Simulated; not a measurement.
{"formula": "MoFeGe", "space_group": "F-43m", "property": "piezoelectric response", "method": {"name": "r²SCAN, from the Berry phases and stresses of strained cells, the Born charges and the vibrations at Γ, at 0 K", "program": "dft", "known_error": "In our tests of r²SCAN on three crystals like wurtzite, d₃₃ was 2 to 20% from the measured one, and a soft crystal's coefficients, or those whose electrons' and atoms' parts largely cancel, can be much further off."}, "notes": ["The remaining notes are on the crystal's structure and ground state.", "r²SCAN puts the magnetic metals Cr, Fe and Co too low in energy beside many of their compounds, so one that has been made can seem unstable, most of all where that element is among its competing phases.", "In an intermetallic compound, boride, carbide or silicide of a transition metal, the gap in r²SCAN can be too wide as well as too narrow."], "caution": "Some of these results are doubtful; see the notes after them.", "values": {"largest_longitudinal_e_C_per_m2": null, "largest_longitudinal_d_pC_per_N": null, "largest_shear_d_pC_per_N": null, "size_of_hydrostatic_d_pC_per_N": null, "largest_longitudinal_g_mV_m_per_N": null, "largest_thickness_coupling_k2_percent": null, "largest_shear_thickness_coupling_k2_percent": null, "largest_clamped_film_e31f_C_per_m2": null, "largest_harvesting_figure_GPa": null, "e_C_per_m2": null, "d_pC_per_N": null}, "structure": {"cell": {"a": 5.581}, "sites": [["Mo", "4a", 0, 0, 0], ["Fe", "4c", 0.25, 0.25, 0.25], ["Ge", "4b", 0.5, 0.5, 0.5]], "relaxed_in": "r²SCAN", "starting_structure": "a calculated one from the Alexandria database"}, "ground_state": {"method": "r²SCAN", "program": "dft", "energy_above_hull_meV_per_atom": 70, "magnetic_order": "none"}, "notes_on_the_results": {"notes": ["No reliable coefficients were found. A strained cell's Berry phase couldn't be found, as happens where a gap nearly closes.", "Its numbers would have been too unsure to count in any case. In r²SCAN the gap is only 0.05 eV, under our limit of 0.1 eV, below which the response to a field may not be converged."]}, "run_times": {"this_property": ["r²SCAN DFPT Γ-point phonons, permittivity and Born charges with their ground state (3 atoms, 8×8×8 k-mesh, 11×11×11 k-mesh for the density and further k-points of its own for the field's response): 20 s on 4 vCPUs (AMD EPYC).", "r²SCAN single point with Berry-phase polarisation, 2 runs (3 atoms, 12×12×12 k-mesh): 15 to 19 s each on 4 vCPUs.", "r²SCAN single point with Berry-phase polarisation, stopped by an error, 2 runs (3 atoms, 12×12×12 k-mesh): 4 to 5 s each on 16 vCPUs (AMD EPYC).", "Together these used 6.0 vCPU-minutes."]}}